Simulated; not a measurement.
{"series": "Ba at charge 0 in amorphous films", "what_changes": "the film", "about": "These values are gathered from the members' own records, and the series may have further members that aren't given here. A pair of members is compared in the methods that have both. The methods disagree on it if two put it in opposite orders, each by more than any stated margin, and it's otherwise too close to tell if one is within that margin. Signs are counted likewise. A percentage is null where the mean size is within the margin. Agreement between methods doesn't show that they're right.", "quantities": [{"quantity": "the barrier to moving 10 Å from the lowest site, in eV", "methods_and_checks": ["Plane-wave PAW DFT, at Γ, as means over one to four periodic amorphous cells. The cells were quenched by a learned potential, or built by bond switching with an assumed chemistry and annealed by one, and then relaxed by DFT. r²SCAN found the structures. The other methods are single points at its lowest sites and its one or two highest tops, and may themselves prefer others. DD-PBE0 is PBE0 with 1/ε∞ of exact exchange. The guest is one added atom, and a charge is the whole cell's. The barriers missed their check, as singly charged ions' barriers in SiO₂ and As₂Se₃ were about a quarter too low, and most other films and charges are unchecked. Cells scatter by about 20%, and barriers over 2.8 eV are usually too high, as lower chains are missed."], "members": [{"member": "amorphous As₂Se₃", "note": "Some have doubts on their state or path.", "r²SCAN": 1.14, "r²SCAN+rVV10": 1.13, "PBEsol": 0.8, "HSE06": 1.1, "DD-PBE0": 1.07}, {"member": "amorphous GeSe", "r²SCAN": 1.53, "r²SCAN+rVV10": 1.54, "PBEsol": 1.25, "HSE06": 1.49, "DD-PBE0": 1.44}, {"member": "amorphous GeSe₂", "note": "Some have doubts on their state or path.", "r²SCAN": 1.43, "r²SCAN+rVV10": 1.43, "PBEsol": 1.3, "HSE06": 1.45, "DD-PBE0": 1.44}, {"member": "amorphous GeS₂", "note": "Some have doubts on their state or path.", "r²SCAN+rVV10": 1.24, "PBEsol": 1.21, "HSE06": 1.26, "DD-PBE0": 1.27}, {"member": "amorphous Ge₂As₃Se₅", "note": "Some have doubts on their state or path.", "r²SCAN": 1.86, "r²SCAN+rVV10": 1.87, "PBEsol": 1.49, "HSE06": 1.86, "DD-PBE0": 1.8}, {"member": "amorphous SiBCN with 8% H", "note": "Some have doubts on their state or path.", "r²SCAN": 1.76, "r²SCAN+rVV10": 1.76, "PBEsol": 1.71, "HSE06": 1.79, "DD-PBE0": 1.8}, {"member": "amorphous SiOCN with 11% H", "note": "Some have doubts on their state or path.", "r²SCAN": 2.53, "r²SCAN+rVV10": 2.53, "PBEsol": 2.27, "HSE06": 2.47, "DD-PBE0": 2.58}, {"member": "amorphous Si₂N₂O", "note": "Some have doubts on their state or path.", "r²SCAN": 5.82, "r²SCAN+rVV10": 5.84, "PBEsol": 5.25, "HSE06": 5.6, "DD-PBE0": 5.6}, {"member": "amorphous Si₃N₄", "note": "Some have doubts on their state or path.", "r²SCAN": 7.9, "r²SCAN+rVV10": 7.91, "PBEsol": 7.19, "HSE06": 7.75, "DD-PBE0": 7.76}, {"member": "amorphous Si₄O₅N₂", "note": "Some have doubts on their state or path.", "r²SCAN": 3.81, "r²SCAN+rVV10": 3.79, "PBEsol": 3.26, "HSE06": 3.77, "DD-PBE0": 3.9}, {"member": "amorphous sp²-bonded BN", "note": "Some have doubts on their state or path.", "r²SCAN": 4.04, "r²SCAN+rVV10": 4.06, "PBEsol": 3.49, "DD-PBE0": 3.88}, {"member": "hydrogenated amorphous silicon carbide (SiC:H) with 42% H", "note": "Some have doubts on their state or path.", "r²SCAN": 2.96, "r²SCAN+rVV10": 2.96, "DD-PBE0": 2.91}, {"member": "hydrogenated amorphous silicon carbonitride (SiCN:H) with 21% H", "note": "Some have doubts on their state or path.", "r²SCAN": 3.48, "r²SCAN+rVV10": 3.52, "PBEsol": 3.18, "HSE06": 3.41, "DD-PBE0": 3.41}, {"member": "hydrogenated amorphous silicon carbonitride (SiCN:H) with 39% H", "r²SCAN": 2.42, "PBEsol": 2.32, "DD-PBE0": 2.49}, {"member": "hydrogenated amorphous silicon nitride (SiN:H) with 20% H", "note": "Some have doubts on their state or path.", "r²SCAN": 4.16, "r²SCAN+rVV10": 4.18, "PBEsol": 3.74, "HSE06": 4.03, "DD-PBE0": 4.05}]}]}